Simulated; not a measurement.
{"formula": "RaEu2PdO5", "space_group": "P4/mbm", "property": "magnetic ground state among collinear orders", "method": {"name": "r²SCAN", "program": "dft", "known_error": "On compounds whose moments are Eu's in our tests, it told rightly whether a magnet has a net moment or is an antiferromagnet in 40 of 65, gave a net moment to 25 of the 51 antiferromagnets, and gave moments to all 6 that have no magnetic order."}, "notes": ["The moments are spins alone, and a site's is that within a sphere whose radius is about 0.4 of its atom's shortest bond.", "A label such as O1 counts that element's sites, in the structure's order.", "The values with spin–orbit coupling rest on a further run, with no atom moved and the spins started along c. All the others leave it out.", "Nearly all the compounds of Ra from which the hull is built are copies of like elements' compounds, so a missing competing phase is likelier than usual.", "r²SCAN puts Eu's filled 4f levels too high, which narrows the gap of a compound of divalent Eu or closes it, and its volume can be 5% too small. It also binds trivalent Eu too weakly, by about 0.6 eV for each Eu atom beyond its usual error, in our test against measurement.", "Beside the open 4f shell of trivalent Ce, Eu or Yb, the gap in r²SCAN usually opens at the 4f levels, and was 4 to 8 times too narrow in our tests on five oxides."], "caution": "Some of these results are doubtful; see the notes after them.", "structure": {"cell": {"a": 6.711, "c": 5.933}, "sites": [["Ra", "2a", 0, 0, 0], ["Eu", "4h", 0.1743, 0.6743, 0.5], ["Pd", "2d", 0, 0.5, 0], ["O", "2b", 0, 0, 0.5], ["O", "8k", 0.3603, 0.8603, 0.253]], "relaxed_in": "r²SCAN", "starting_structure": "a guess, made by putting other elements into another crystal's structure, with its cell estimated from like compounds, by learned potentials and a fit to DFT's volumes"}, "values": {"magnetic_order": "ferromagnetic", "kind_of_order_is_decided_in_this_method": false, "net_moment_μB_per_formula_unit": 12.0, "magnetisation_T": 1.05, "site_moments_μB": {"Eu": 6.03, "Pd": -0.06, "O1": -0.15, "O2": -0.07}, "with_spin_orbit": {"sizes_of_spin_moments_μB": {"Eu": 5.99}, "net_spin_moment_μB_per_formula_unit": 11.95}, "without_it_on_the_same_k_points": {"sizes_of_spin_moments_μB": {"Eu": 6.03}, "net_spin_moment_μB_per_formula_unit": 12.0}, "list_of_orders_from_another_structure_or_filling": [{"order": "parallel spins", "energy_meV_per_magnetic_atom": 0}, {"order": "spins opposed in all of the Eu–Eu pairs at 3.27 Å, half at 3.52 Å, all at 4.97 Å and none at 5.92 Å", "energy_meV_per_magnetic_atom": 2.8}, {"order": "spins opposed in none of the Eu–Eu pairs at 3.27 Å, all at 3.52 Å, none at 4.97 Å and all at 5.92 Å", "energy_meV_per_magnetic_atom": 7.2}, {"order": "spins opposed in all of the Eu–Eu pairs at 3.27 Å, half at 3.52 Å, none at 4.97 Å and all at 5.92 Å", "energy_meV_per_magnetic_atom": 8.2}]}, "ground_state": {"method": "r²SCAN", "program": "dft", "energy_above_hull_meV_per_atom": 0}, "notes_on_the_results": {"notes": ["By their coarse meshes of k-points, the list's energies can be several meV off.", "The runs in the list of orders had another structure, spin state or filling of the orbitals than the ground state, so their energies don't measure the coupling of its spins.", "Its Eu has a moment of about 6 μB, which marks it as trivalent, or nearly so. The real trivalent ion has no moment in its ground state, since its orbital moment, which is left out here, cancels its spin. r²SCAN also puts its one empty majority-spin 4f level at or just above the Fermi level, which closes any real gap or makes it far too narrow.", "The magnetic order is undecided, since the states that were compared may fill their orbitals differently. The values are for the one that ends lowest. The pairs that O bridges at over 140° are Eu–O–Eu at 4.96 Å (180°).", "This is the lowest state found from 12 collinear starts. The list's distances and energies, per Eu, are from rougher runs with fewer k-points, on the structure to which parallel spins first relaxed. With the two compared states relaxed and with the full k-points, the best other state (spins opposed in none of the pairs at 3.27 Å, all at 3.52 Å, none at 4.97 Å and none at 5.92 Å) lies 12.5 meV per Eu higher. The list leaves out further states, from +8.4 up.", "In our runs on such 4f spins, the parallel order and the best opposed one mostly lie within a few meV, so a difference this large probably comes from another filling of the 4f orbitals. So the order is in doubt.", "Parallel spins gain 28 meV per Eu by a distortion that changes the crystal's symmetry, to which an opposed order led. Much of that gain may come from another filling of the f orbitals, and not from the atoms' moves.", "A distortion to a lower symmetry shifts atoms by up to 0.08 Å, which is averaged out in the structure that is given. Before that averaging, half of Eu has 8 O at 2.30 to 2.62 Å and half has 8 O at 2.29 to 2.65 Å.", "Another order, which lay 2.8 meV per Eu above parallel spins in the rougher runs, has no final run on this state's structure. So their lead may be smaller."]}}